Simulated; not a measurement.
{"formula": "MgZrN2", "space_group": "I4_1/amd", "property": "quasiparticle band gap", "method": {"name": "G₀W₀ from r²SCAN, without phonons or spin–orbit coupling, but for the values that name the coupling", "program": "dft", "known_error": "In our tests on nine chalcogenides, nitrides and silicides of early transition metals, G₀W₀ from r²SCAN missed the measured gap by 0.15 eV on average, and was usually too wide."}, "notes": ["For the gap with spin–orbit coupling, each band edge is moved as the coupling moves it in r²SCAN.", "The DFT code gives the quasiparticle levels, and our own scripts extrapolate them in plane waves and k-points and interpolate them onto a denser mesh of k-points."], "values": {"band_gap_eV": 1.66, "gap_type": "direct", "valence_top_at": "Γ", "conduction_bottom_at": "Γ", "least_direct_gap_eV": 1.66, "numerical_error_eV": 0.06, "quasiparticle_weight_at_valence_top": 0.76, "quasiparticle_weight_at_conduction_bottom": 0.81, "gap_between_the_same_states_in_r²SCAN_eV": 1.01, "gap_between_the_same_states_with_bare_exchange_eV": 8.5, "band_gap_with_spin_orbit_eV": 1.64, "least_direct_gap_with_spin_orbit_eV": 1.64}, "structure": {"origin_choice": 2, "cell": {"a": 4.457, "c": 9.209}, "sites": [["Mg", "4a", 0, 0.75, 0.125], ["Zr", "4b", 0, 0.25, 0.375], ["N", "8e", 0, 0.25, 0.1347]], "relaxed_in": "r²SCAN", "starting_structure": "a calculated one from the Materials Project"}, "ground_state": {"method": "r²SCAN", "program": "dft", "energy_above_hull_meV_per_atom": 0, "band_gap_eV": 1.01, "magnetic_order": "none"}, "notes_on_the_results": {"notes": ["On 147 k-points, with the screening and the empty bands cut off at 100 eV, G₀W₀'s gap is an unconverged 1.27 eV. Extrapolating the mesh, from 64 and 147 points, changes that by 0.00 eV. Extrapolating the basis, by runs with harder PAW files and cutoffs of up to 400 eV on a coarser mesh, and by a remainder that is fitted to higher cutoffs in small cells, changes it by +0.40 eV. The numerical error is about ±0.06 eV, mostly from the basis."]}, "run_times": {"this_property": ["G₀W₀@r²SCAN quasiparticle energies with their ground state, 6 runs (8 atoms): from 4 s (2×2×2 k-mesh, 240 bands, 100 eV screening cutoff) to 2.0 min (2×2×2 k-mesh, 1,694 bands, 400 eV screening cutoff) on 4 vCPUs, summing to 4.2 min.", "r²SCAN single point with band energies (8 atoms, 5×5×5 k-mesh, bands at 27 k-points): 4 s on 4 vCPUs (AMD EPYC).", "r²SCAN+SOC single point with band energies (8 atoms, 5×5×5 k-mesh, with a search for the band edges over many further k-points): 3 s on 16 vCPUs (AMD EPYC).", "Together these used 18 vCPU-minutes."]}}